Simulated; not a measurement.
{"formula": "C12H17NO4", "space_group": "P-1", "property": "band gap", "method": {"name": "HSE06, without phonons or spin–orbit coupling, but for the values that name the coupling", "program": "dft", "known_error": ""}, "notes": ["Coordinates of k are in the reciprocal axes of the conventional cell."], "values": {"band_gap_eV": 3.31, "gap_type": "indirect, but nearly direct", "valence_top_at": "zone-boundary point k = (0.5, 0, −0.5)", "conduction_bottom_at": "zone-boundary point k = (−0.5, 0.5, 0.5)", "least_direct_gap_eV": 3.32, "least_direct_gap_at": "zone-boundary point k = (−0.5, 0.5, 0.5)", "band_gap_with_spin_orbit_eV": 3.31}, "structure": {"cell": {"a": 5.345, "b": 9.916, "c": 11.035, "alpha": 94.27, "beta": 104.73, "gamma": 98.3}, "sites": [["C", "2i", 0.0993, 0.2761, 0.4012], ["C", "2i", 0.0937, -0.0004, 0.6967], ["C", "2i", 0.1067, 0.0765, 0.2636], ["C", "2i", 0.1003, 0.8014, 0.5601], ["C", "2i", 0.1187, 0.8853, 0.1223], ["C", "2i", 0.2035, 0.2142, 0.3141], ["C", "2i", 0.1896, 0.6987, 0.9772], ["C", "2i", 0.1951, 0.9383, 0.6076], ["C", "2i", 0.2645, 0.5045, 0.8361], ["C", "2i", 0.279, 0.8478, 0.0346], ["C", "2i", 0.3391, 0.6566, 0.8843], ["C", "2i", 0.4109, 0.4602, 0.7435], ["H", "2i", -0.0209, 0.6812, 0.929], ["H", "2i", 0.0889, 0.124, 0.9288], ["H", "2i", 0.0533, 0.4785, 0.7907], ["H", "2i", 0.1694, 0.3824, 0.4399], ["H", "2i", 0.1677, 0.1064, 0.7323], ["H", "2i", 0.1352, 0.8189, 0.1979], ["H", "2i", 0.2142, 0.6323, 0.053], ["H", "2i", 0.2634, 0.9156, 0.9602], ["H", "2i", 0.3051, 0.444, 0.9159], ["H", "2i", 0.3025, 0.7187, 0.8055], ["H", "2i", 0.3601, 0.2701, 0.2826], ["H", "2i", 0.3489, 0.9956, 0.5755], ["H", "2i", 0.3506, 0.5072, 0.6558], ["H", "2i", 0.3767, 0.5051, 0.2166], ["H", "2i", 0.4648, 0.2847, 0.6678], ["H", "2i", 0.4855, 0.8628, 0.0878], ["H", "2i", 0.4495, 0.3183, 0.0697], ["O", "2i", 0.1741, 0.6135, 0.4476], ["O", "2i", 0.2158, 0.0258, 0.1772], ["O", "2i", 0.3544, 0.3147, 0.7187], ["O", "2i", 0.3502, 0.8151, 0.4189], ["N", "2i", 0.2127, 0.739, 0.4702]], "relaxed_in": "r²SCAN+rVV10", "starting_structure": "a measured one from the Crystallography Open Database"}, "ground_state": {"method": "r²SCAN+rVV10", "program": "dft", "energy_above_hull_meV_per_atom": 251, "band_gap_eV": 2.48, "magnetic_order": "none"}, "notes_on_the_results": {"notes": ["Spin–orbit coupling doesn't change the gap in r²SCAN on this structure, and so is taken not to change HSE06's.", "The remaining notes are on the crystal's structure and ground state.", "Its volume ends 7% smaller than in the measured structure from which it began. The calculation leaves out thermal and zero-point expansion."]}, "run_times": {"this_property": ["HSE06 single point with band energies (68 atoms, 20 k-points, bands at 6 k-points): 45 s on 32 vCPUs (Intel Xeon).", "r²SCAN single point, 2 runs (68 atoms): 6 s (20 k-points) and 14 s (84 k-points) on 16 vCPUs (AMD EPYC).", "r²SCAN single point with band energies, 2 runs (68 atoms, 20 k-points): 11 s (bands at 30 k-points) and 60 s (bands at 76 k-points) on 16 vCPUs.", "r²SCAN+SOC single point with band energies (68 atoms, 20 k-points, with a search for the band edges over many further k-points): 19 s on 16 vCPUs (AMD EPYC).", "Together these used 53 vCPU-minutes.", "Of these, the runs added for a study of the band edges with spin–orbit coupling (methods run: r²SCAN, r²SCAN+SOC) used 29 vCPU-minutes.", "A calculation may also rest on runs that weren't added for it."]}}